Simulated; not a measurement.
{"formula": "YBiO2F2", "space_group": "P-4m2", "property": "electric field gradients and quadrupole couplings", "method": {"name": "r²SCAN", "program": "dft", "known_error": "In our tests on 74 crystals, 83 quadrupole couplings of various elements lay typically 10% from the measured ones, and within 25% four times in five, though small ones can be far off."}, "notes": ["The gradients are for atoms at rest. Vzz is the tensor's principal value of largest size. A coupling is the size of eQVzz/h, for the isotope's tabulated quadrupole moment Q (Stone, IAEA, INDC(NDS)-0833, 2021, and for Bi arXiv:2503.19488). The gradients are calculated with harder PAW data than usual, which can change the gradients at elements other than Bi by about a tenth.", "Spin–orbit coupling is left out, which can move the gradients at and beside Bi. In our tests it moved some heavy elements' by next to nothing, and Bi's in Bi₂Se₃ by over half.", "The remaining notes are on the crystal's structure and ground state.", "With spin–orbit coupling a gap in r²SCAN is usually too narrow, so it needn't be nearer the real one than the gap without."], "caution": "Some of these results are doubtful; see the notes after them.", "structure": {"cell": {"a": 3.885, "c": 5.583}, "sites": [["Y", "1a", 0, 0, 0], ["Bi", "1c", 0.5, 0.5, 0.5], ["O", "2g", 0, 0.5, 0.2565], ["F", "2g", 0, 0.5, 0.7847]], "relaxed_in": "r²SCAN", "starting_structure": "a calculated one from the Materials Project"}, "values": {"sites": {"Y": {"Vzz_1e21_V_per_m2": 0.78, "asymmetry": 0.0}, "Bi": {"Vzz_1e21_V_per_m2": 4.41, "asymmetry": 0.0, "Vzz_axis": "along c", "isotope": "209Bi", "quadrupole_coupling_size_MHz": 45.0, "highest_NQR_line_MHz": 7.5}, "O": {"Vzz_1e21_V_per_m2": -2.38, "asymmetry": 0.87, "isotope": "17O", "quadrupole_coupling_size_MHz": 1.48, "highest_NQR_line_MHz": 0.398}, "F": {"Vzz_1e21_V_per_m2": -0.59, "asymmetry": 0.64}}}, "ground_state": {"method": "r²SCAN", "program": "dft", "energy_above_hull_meV_per_atom": 100, "magnetic_order": "none"}, "notes_on_the_results": {"notes": ["By Löwdin's projections, Bi's p orbital along the axis of Vzz holds 0.48 electrons, and the two across it 0.51 each on average. These counts move charge from anions to cations, so they compare only between sites with like neighbours, and to about 0.03 electron. In our tests an imbalance of under 0.2 electron followed the gradient poorly.", "Where the asymmetry is near 1, Vzz's sign and axis say little.", "The remaining notes are on the crystal's structure and ground state.", "Without spin–orbit coupling, a wide gap in r²SCAN of an oxide of Bi is typically within about 10% of the measured edge of absorption."]}, "run_times": {"this_property": ["r²SCAN single point with electric field gradients (6 atoms, 490 k-points, 800 eV cutoff): 12 s on 4 vCPUs (AMD EPYC).", "r²SCAN single point (6 atoms, 490 k-points): 9 s on 4 vCPUs (AMD EPYC).", "Together these used 84 vCPU-seconds."]}}